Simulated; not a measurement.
{"formula": "Ba2Sr5Bi3O2", "space_group": "I4/mmm", "property": "orbital make-up of the electronic states", "method": {"name": "r²SCAN+rVV10, with Löwdin's projections of the states", "program": "our DFT code", "known_error": "In our tests on 61 crystals, our DFT code and VASP agreed within 0.05 eV on a centre and 1 point on a share nine times in ten, but another choice of orbitals often changes a share by 10 to 60% of itself, and typically moves a centre by 0.1 eV, or by 0.3 for an early metal's d and 0.7 for a metal's p."}, "notes": ["Our DFT code projects the states on free atoms' orbitals, made orthogonal by Löwdin's method, and our own script averages over energy, so counts and shares are approximate.", "A shell's centre is the mean energy of the middle 80% of its filled states, over all its element's atoms, and its marks are the means around their 10% and 90% points. Its count includes its share of the bonds, so a formally empty shell has one too.", "What a shell has below the lowest energy that is counted, as in the 2s bands of N, O and F, is left out, so its count can be short.", "Energies are from the Fermi level, and states are counted down to −12 eV, or −17 for Ba 5p and Bi 6s. A shell may have gaps between its marks, so its centre is a mean and needn't be a level. Weight in a distant band can pull a mark far out, and the centre too.", "Densities of states are of both spins, and are converged to about 5%, except beside narrow peaks and in dips. Those at the Fermi level are averaged over about 0.1 eV, so beside a steep edge they take in its tail.", "The rest of the states lies in shells that aren't named, such as most elements' outer s, or in no orbital, as between the atoms. Most metals' empty p shells aren't projected on, so their neighbours' counts and shares take in part of that weight.", "The empty d shells of Ba and Sr are projected on for the shares, and not for the counts.", "The d shells of Ba and Sr are wide enough to take in part of the neighbours' states, so their weight at the Fermi level can be too high.", "These states are calculated without spin–orbit coupling, which would split Ba 5p and Bi 6p."], "caution": "The crystal's structure or ground state is in some doubt; see the notes after the results.", "structure": {"cell": {"a": 5.07, "c": 29.124}, "sites": [["Ba", "4e", 0, 0, 0.2035], ["Sr", "2a", 0, 0, 0], ["Sr", "8g", 0, 0.5, 0.0933], ["Bi", "2b", 0, 0, 0.5], ["Bi", "4e", 0, 0, 0.3273], ["O", "4e", 0, 0, 0.0846]], "relaxed_in": "r²SCAN+rVV10", "starting_structure": "a calculated one from the Alexandria database"}, "values": {"filled_shells": {"Ba 5p": {"electrons_per_atom": 6.0, "centre_eV": -14.84, "lower_mark_eV": -15.0, "upper_mark_eV": -14.7}, "Bi 6s": {"electrons_per_atom": 1.8, "centre_eV": -11.23, "lower_mark_eV": -11.6, "upper_mark_eV": -11.0}, "Bi 6p": {"electrons_per_atom": 4.8, "centre_eV": -2.73, "lower_mark_eV": -3.6, "upper_mark_eV": -2.1}, "O 2p": {"electrons_per_atom": 5.4, "centre_eV": -4.81, "lower_mark_eV": -5.3, "upper_mark_eV": -4.2}}, "states_at_the_fermi_level_per_eV_per_atom": 0.35, "mean_states_per_eV_per_atom_in_ranges_from_the_fermi_level": {"−1.5 to 0 eV": 0.055, "−0.3 to 0 eV": 0.25, "0 to 0.3 eV": 0.3, "0 to 1.5 eV": 0.79}, "shares_at_the_fermi_level_percent": {"Ba 5d": 59, "Sr 4d": 26, "Bi 6p": 3, "Bi 6s": 1, "the rest": 10}, "states_at_the_fermi_level_per_eV_per_atom_of_its_element": {"Ba 5d": 1.26, "Sr 4d": 0.22, "Bi 6s": 0.013, "Bi 6p": 0.047, "O 2p": 0.01}}, "ground_state": {"method": "r²SCAN+rVV10", "program": "our DFT code", "energy_above_hull_meV_per_atom": 32, "magnetic_order": "ferromagnetic", "kind_of_order_is_decided_in_this_method": false}, "notes_on_the_results": {"notes": ["Within 1.5 eV of the Fermi level the density of states, per eV and atom and averaged over about 0.1 eV, is highest (1.47) at +1.15 eV. Unaveraged, it is under 0.002, as in a gap or a very light band, from about −1.58 to −0.73 eV.", "The remaining notes are on the crystal's structure and ground state.", "The magnetic order is undecided, since no order with opposed spins was tried. DFT often gives a metal weak moments that the real one lacks, so this one's may not be real."]}, "run_times": {"this_property": ["Our DFT code, r²SCAN+rVV10 single point with density of states, 2 runs (12 atoms, 7×7×7 k-mesh, 13×13×13 k-mesh for the density of states, spin-polarised): 93 s to 1.7 min each on 16 vCPUs (AMD EPYC).", "Of these, the runs added for the analysis of the shells (methods run: r²SCAN+rVV10) used 25 vCPU-minutes.", "Of these, the runs added for the analysis of the Fermi level (methods run: r²SCAN+rVV10) used 27 vCPU-minutes.", "A calculation may also rest on runs that weren't added for it."]}}